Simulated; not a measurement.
{"material": "amorphous SiO₂/largely crystalline HfO₂ with an oxide layer of Ac, at 3.6×10¹⁴ cations/cm²", "family": "thinner and thicker dipole layers between amorphous silica and largely crystalline hafnia", "design": {"dopant": "Ac", "codopant": null, "share": 50, "cations": 4}, "added_cations_1e14_per_cm2": {"Ac": 3.63}, "method": "Learned potentials made this structure. NEP89 quenched the two films, and PET-MAD relaxed them, and then, with every mass set to 25 u, melted the middle of the stack at 5000 K, held it at 3200 K for 4.5 ps, cooled it to 1400 K in 9 ps and then to 100 K, and relaxed it. r²SCAN at 500 eV (PAW, Γ point, dipole correction) then relaxed it for up to 12 steps, towards 0.12 eV/Å. Atoms tagged 0 stayed where the potentials put them, and those tagged 2 moved as one body. The undoped stacks' and crystalline oxides' values were calculated beforehand in the DFT code, with the same PAW files. A threshold shift is the vacuum step of a blank, which is the same stack with a layer of HfO₂, less this stack's. The blank's layer has as many cations as this one. What HSE06 adds to the blank is taken from a blank with eight. No cell was tested for whether bonds still join the silica to the hafnia.", "check_against_measurements": "At this dose the method failed its check. With La, Al and Y, mean shifts from the blank were 0.165 V off, where predicting no shift gives 0.166, though the three came out in the measured order. From the stack with no layer, which wasn't the check's zero, they were 0.05 V off. The measured values were interpolated or scaled from other doses, and the other elements and quantities are unchecked at this one. No measured shift was compared for Ac.", "limits": "There is no silicon channel, gate metal or fixed charge, and the layer was put at the interface by hand. The potentials have no explicit long-range electrostatics. PET-MAD's energies favour large dipoles more than r²SCAN's do, so it probably exaggerates differences between layers. The slab's free faces can set its gap. The melt's height is fixed by an assumed volume for each oxide, which the added thickness mostly repeats.", "note": "This is one small glass. Its step scatters from glass to glass by 0.6 to 1.2 V, depending on the layer, so only the mean of many is a prediction. A state's shares are as the DFT code divides it among the atoms, and another division would give other shares.", "zero_of_the_shifts": "The blank only adds HfO₂ to HfO₂, which should shift nothing, yet its vacuum step lies 0.21 ± 0.05 V from that of the stack with no layer, for an unknown cause. So the zero of these shifts is unsure by about that much, and those from the blank were mostly more negative than the measured ones.", "threshold_shift_of_all_cells_V": {"mean": -0.321, "standard_error": 0.074, "cells": 128, "mean_from_the_stack_with_no_layer": -0.108}, "r2SCAN": {"vacuum_step_hafnia_less_silica_eV": -0.963, "slab_gap_eV": 3.609, "highest_filled_state_shares": {"O": 0.95, "Si": 0.0, "Hf": 0.05, "Ac": 0.0}, "lowest_empty_state_shares": {"O": 0.44, "Si": 0.0, "Hf": 0.56, "Ac": 0.0}, "threshold_shift_V": -1.028, "largest_force_left_eV_per_angstrom": 0.106, "dopants": {"Ac": {"effective_coordination_number": 5.77, "oxygen_bond_angstrom": 2.555, "share_of_its_oxygens_on_Si": 0.61, "share_of_its_oxygens_on_Hf": 0.61}}, "Si_O_Si_bridges": 42, "oxygens_on_one_Si": 12, "O_O_bonds": 0}, "structure_from_the_learned_potentials": {"cell_angstrom": [10.5, 10.5, 28.0], "elements": "O O O Si O O O Si Si Si O O O O Si O O O O O O O O O O Si Si O O O Si Si O Si O O Si O O O Si Si Si O Si O O Si O O O O O O O O Si O Si O O Si Si O Si O Si Si O Si O O O Hf O O Hf O O Hf O O O Hf O O Hf Hf Hf O O Hf Hf O O O Hf Hf O O O O O O O Hf O Hf Hf Hf O O O O O O O Hf O O Hf O O Hf O Hf O O O Hf Hf O Hf O O O O O O O O Hf Hf O Ac O Ac Ac O O O O O Ac", "tags": "1001110110101101100000101001101011100010000010100111001000101100001101112212211111121222211122112122221221111212122211112211211111112121122221211111111111", "positions_angstrom": [[8.429, 9.799, 12.17], [8.244, 7.063, 5.018], [1.873, 1.411, 6.837], [4.391, 4.798, 11.789], [3.124, 5.682, 12.319], [2.369, 6.006, 9.921], [1.326, 9.439, 7.106], [7.151, 5.522, 10.952], [9.834, 2.718, 9.444], [7.905, 9.722, 8.313], [7.406, 3.916, 11.352], [9.821, 8.393, 6.296], [7.902, 6.517, 11.895], [4.916, 3.85, 13.01], [4.308, 3.884, 6.226], [1.776, 10.264, 11.932], [6.06, 2.832, 9.435], [9.495, 9.501, 8.643], [7.973, 9.884, 5.103], [5.726, 4.216, 5.503], [7.394, 2.097, 5.37], [3.8, 10.243, 7.331], [9.896, 3.06, 13.123], [7.485, 3.846, 7.42], [7.399, 5.723, 9.334], [7.238, 3.66, 5.807], [0.405, 1.994, 6.586], [0.448, 2.656, 10.616], [5.518, 5.703, 11.112], [1.698, 5.361, 7.573], [4.604, 8.605, 12.682], [2.68, 9.256, 7.954], [3.93, 3.706, 10.586], [2.185, 8.988, 11.056], [8.52, 1.924, 9.977], [7.784, 0.582, 7.432], [1.443, 4.853, 6.042], [3.001, 4.612, 5.532], [1.962, 2.762, 12.733], [8.394, 4.509, 5.028], [8.338, 4.94, 8.277], [3.43, 1.327, 7.227], [1.965, 6.646, 8.512], [0.536, 7.417, 8.569], [7.148, 10.187, 11.33], [4.382, 4.26, 7.83], [9.463, 4.267, 9.227], [0.031, 8.687, 7.699], [7.431, 8.528, 7.275], [2.282, 9.535, 9.519], [3.698, 8.449, 11.356], [6.57, 1.274, 11.48], [0.649, 3.451, 5.95], [0.347, 5.81, 5.239], [7.113, 9.823, 9.726], [4.195, 2.248, 6.139], [9.213, 5.822, 5.554], [9.158, 5.789, 7.181], [7.156, 2.522, 10.581], [9.852, 1.128, 5.706], [1.282, 7.671, 11.484], [0.623, 3.375, 12.098], [8.248, 0.815, 5.879], [3.086, 7.684, 7.894], [8.273, 8.459, 5.859], [10.147, 2.132, 7.982], [1.794, 6.11, 11.435], [4.553, 3.277, 9.112], [3.798, 1.894, 8.699], [0.318, 6.946, 15.493], [0.688, 5.007, 11.826], [5.91, 9.398, 12.1], [9.259, 1.163, 20.706], [5.336, 9.999, 21.407], [1.182, 5.668, 16.064], [4.062, 2.857, 22.605], [5.535, 6.32, 21.094], [0.055, 10.014, 18.62], [9.585, 8.054, 20.212], [5.747, 3.153, 14.748], [3.737, 9.569, 13.679], [8.955, 6.198, 17.894], [5.066, 7.332, 13.541], [2.955, 7.882, 22.351], [5.447, 0.772, 16.895], [1.167, 4.533, 20.912], [5.429, 2.787, 21.064], [7.889, 1.12, 22.242], [0.498, 6.529, 20.894], [2.683, 1.137, 18.203], [6.337, 6.811, 16.4], [0.933, 0.908, 17.398], [2.715, 4.536, 22.214], [3.516, 9.837, 22.8], [9.005, 3.852, 20.328], [7.122, 7.324, 19.929], [0.097, 2.731, 21.171], [4.532, 0.836, 18.656], [6.135, 8.268, 21.896], [6.984, 6.107, 22.592], [3.922, 4.44, 20.569], [6.45, 4.505, 20.687], [5.242, 2.643, 18.984], [8.849, 9.641, 22.205], [1.261, 8.477, 21.442], [9.468, 8.042, 18.14], [8.287, 1.339, 17.67], [7.52, 0.074, 16.193], [8.596, 3.072, 18.403], [8.11, 7.741, 21.766], [4.292, 8.542, 16.824], [9.258, 2.79, 22.724], [2.141, 0.006, 15.91], [1.584, 2.866, 22.776], [1.686, 6.291, 22.655], [1.239, 0.874, 21.236], [5.395, 9.629, 19.264], [5.948, 7.97, 18.195], [9.274, 6.53, 15.124], [5.049, 6.267, 18.805], [10.347, 9.97, 20.643], [3.989, 7.91, 20.693], [0.809, 6.372, 18.935], [9.12, 2.88, 14.927], [6.273, 0.177, 22.982], [7.821, 5.505, 16.415], [0.244, 8.109, 16.641], [0.288, 2.764, 18.567], [4.531, 1.56, 14.446], [4.759, 4.418, 18.228], [0.917, 4.741, 17.849], [2.812, 4.406, 17.835], [8.021, 4.433, 22.09], [7.419, 1.803, 14.968], [6.552, 1.058, 20.678], [7.005, 4.165, 17.75], [9.461, 3.947, 16.694], [6.783, 2.872, 22.572], [9.414, 6.166, 22.102], [3.939, 1.06, 20.728], [4.14, 6.148, 22.613], [4.268, 10.243, 15.567], [2.815, 1.256, 22.375], [7.505, 4.307, 14.768], [0.596, 10.012, 14.122], [1.24, 7.613, 14.351], [3.781, 6.616, 15.467], [3.69, 1.41, 12.206], [6.16, 9.582, 15.078], [8.923, 9.738, 15.093], [10.476, 1.584, 15.698], [4.85, 4.312, 16.086], [7.738, 8.93, 17.595], [7.658, 7.98, 13.738]]}, "structure_after_r2SCAN": {"cell_angstrom": [10.5, 10.5, 28.0], "elements": "O O O Si O O O Si Si Si O O O O Si O O O O O O O O O O Si Si O O O Si Si O Si O O Si O O O Si Si Si O Si O O Si O O O O O O O O Si O Si O O Si Si O Si O Si Si O Si O O O Hf O O Hf O O Hf O O O Hf O O Hf Hf Hf O O Hf Hf O O O Hf Hf O O O O O O O Hf O Hf Hf Hf O O O O O O O Hf O O Hf O O Hf O Hf O O O Hf Hf O Hf O O O O O O O O Hf Hf O Ac O Ac Ac O O O O O Ac", "tags": "1001110110101101100000101001101011100010000010100111001000101100001101112212211111121222211122112122221221111212122211112211211111112121122221211111111111", "positions_angstrom": [[8.477, 9.877, 12.06], [8.244, 7.063, 5.018], [1.873, 1.411, 6.837], [4.435, 4.879, 11.751], [3.165, 5.744, 12.296], [2.389, 6.019, 9.913], [1.326, 9.439, 7.106], [7.154, 5.588, 10.899], [9.864, 2.745, 9.442], [7.905, 9.722, 8.313], [7.402, 3.981, 11.301], [9.821, 8.393, 6.296], [7.94, 6.579, 11.814], [5.018, 3.979, 12.972], [4.308, 3.884, 6.226], [1.836, 10.34, 11.891], [6.076, 2.837, 9.399], [9.495, 9.501, 8.643], [7.973, 9.884, 5.103], [5.726, 4.216, 5.503], [7.394, 2.097, 5.37], [3.8, 10.243, 7.331], [9.973, 3.12, 13.071], [7.485, 3.846, 7.42], [7.388, 5.762, 9.277], [7.238, 3.66, 5.807], [0.405, 1.994, 6.586], [0.502, 2.717, 10.583], [5.525, 5.794, 11.032], [1.698, 5.361, 7.573], [4.649, 8.68, 12.659], [2.68, 9.256, 7.954], [3.97, 3.758, 10.568], [2.21, 9.038, 11.05], [8.549, 1.961, 9.982], [7.784, 0.582, 7.432], [1.443, 4.853, 6.042], [3.001, 4.612, 5.532], [2.052, 2.857, 12.684], [8.394, 4.509, 5.028], [8.338, 4.94, 8.277], [3.43, 1.327, 7.227], [1.965, 6.646, 8.512], [0.536, 7.417, 8.569], [7.168, 10.255, 11.282], [4.382, 4.26, 7.83], [9.469, 4.286, 9.221], [0.031, 8.687, 7.699], [7.431, 8.528, 7.275], [2.292, 9.553, 9.505], [3.72, 8.498, 11.353], [6.588, 1.337, 11.453], [0.649, 3.451, 5.95], [0.347, 5.81, 5.239], [7.076, 9.865, 9.688], [4.195, 2.248, 6.139], [9.213, 5.822, 5.554], [9.158, 5.789, 7.181], [7.179, 2.576, 10.553], [9.852, 1.128, 5.706], [1.298, 7.723, 11.443], [0.702, 3.441, 12.061], [8.248, 0.815, 5.879], [3.086, 7.684, 7.894], [8.273, 8.459, 5.859], [10.147, 2.132, 7.982], [1.828, 6.173, 11.43], [4.564, 3.279, 9.106], [3.798, 1.894, 8.699], [0.473, 7.103, 15.369], [0.718, 5.075, 11.812], [5.934, 9.473, 12.046], [9.521, 1.438, 20.582], [5.597, 10.274, 21.283], [1.314, 5.842, 16.005], [4.323, 3.132, 22.48], [5.796, 6.595, 20.97], [0.306, 10.245, 18.506], [9.843, 8.327, 20.104], [5.896, 3.29, 14.676], [3.826, 9.682, 13.66], [9.21, 6.43, 17.766], [5.131, 7.413, 13.503], [3.217, 8.157, 22.227], [5.637, 1.01, 16.771], [1.429, 4.808, 20.787], [5.69, 3.062, 20.94], [8.151, 1.395, 22.118], [0.759, 6.804, 20.77], [2.919, 1.481, 18.1], [6.582, 7.031, 16.305], [1.177, 1.145, 17.303], [2.977, 4.81, 22.09], [3.778, 10.112, 22.675], [9.268, 4.135, 20.219], [7.391, 7.578, 19.823], [0.358, 3.006, 21.047], [4.754, 1.096, 18.534], [6.396, 8.543, 21.772], [7.245, 6.382, 22.467], [4.183, 4.715, 20.444], [6.711, 4.78, 20.563], [5.484, 2.887, 18.871], [9.111, 9.916, 22.08], [1.522, 8.752, 21.317], [9.681, 8.278, 18.029], [8.46, 1.586, 17.508], [7.678, 0.244, 16.069], [8.803, 3.273, 18.317], [8.372, 8.016, 21.642], [4.486, 8.746, 16.782], [9.519, 3.065, 22.6], [2.332, 0.18, 15.894], [1.846, 3.14, 22.652], [1.947, 6.566, 22.531], [1.501, 1.149, 21.112], [5.642, 9.901, 19.152], [6.137, 8.222, 18.053], [9.453, 6.66, 14.976], [5.308, 6.514, 18.718], [10.608, 10.245, 20.518], [4.25, 8.185, 20.568], [1.043, 6.675, 18.812], [9.249, 3.025, 14.886], [6.534, 0.452, 22.858], [8.025, 5.697, 16.335], [0.374, 8.334, 16.451], [0.51, 3.0, 18.52], [4.669, 1.7, 14.376], [4.987, 4.667, 18.154], [1.11, 4.981, 17.807], [3.023, 4.769, 17.741], [8.283, 4.708, 21.965], [7.56, 1.948, 14.836], [6.814, 1.333, 20.553], [7.235, 4.414, 17.717], [9.653, 4.128, 16.621], [7.044, 3.147, 22.448], [9.675, 6.441, 21.978], [4.2, 1.335, 20.604], [4.402, 6.423, 22.489], [4.439, 10.417, 15.497], [3.076, 1.531, 22.251], [7.653, 4.453, 14.734], [0.744, 10.155, 14.117], [1.483, 7.698, 14.261], [3.818, 6.735, 15.446], [3.796, 1.47, 12.156], [6.304, 9.75, 14.993], [9.03, 9.887, 14.961], [10.643, 1.745, 15.636], [5.053, 4.448, 16.042], [7.952, 9.163, 17.51], [7.735, 8.089, 13.646]]}, "run_times": ["melt and quench of 2 cells with the learned potential PET-MAD, 64 runs (154 atoms): 1,925 to 4,629 s each on 4 vCPUs (AMD EPYC, Intel Xeon).", "r²SCAN relaxation, 128 runs (154 atoms): 229 to 1,231 s each on 16 vCPUs (AMD EPYC, Intel Xeon).", "HSE06 single point, 4 runs (154 atoms): 626 to 1,275 s each on 16 vCPUs (AMD EPYC)."]}